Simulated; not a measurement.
{"material": "amorphous Zr₆₃Pd₃₇", "family": "amorphous metals", "design": {"base": "Zr", "second": "Pd", "second_percent": 37, "third": null, "third_percent": 0, "fourth": null, "fourth_percent": 0}, "nominal_atomic_percent": {"Pd": 37.0, "Zr": 63.0}, "method": "One cell of this glass, which learned potentials quenched from the melt and DFT then relaxed. One cell's values scatter about the glass's. So fast a quench leaves more disorder than a real glass has, and the composition may really crystallise or unmix. VASP then calculated the cells in r²SCAN at one k-point, without spin. A cell counts as relaxed if no force is over 0.15 eV/Å. For the moduli, our DFT code relaxed the atoms of this cell further, to a tolerance of 0.01 eV/Å, in r²SCAN at one k-point, at VASP's volume and with spin treated as in VASP. No atom moved by more than 0.07 Å. Our DFT code then relaxed the atoms again under each of six strains, at ±1%. A cell gives no moduli if an atom then moves by over 0.15 Å. One k-point is coarse for a metal, so a finer mesh could move the moduli either way. The moduli are Voigt's averages, an upper bound. Neighbours are counted within the mean of their solid-angle shells, and their means are over the atoms. The mean bond length averages each kind of bond's median. The formation energy is from the elements' crystals and molecules, whose runs had their own cutoff and k-meshes, with no correction.", "check_against_measurements": {"summary": "Against measurements on amorphous metals, this method's mean error, and its root-mean-square error in a change, were: density 3% high and 9% (31 cases); Young's modulus 9% low and 17% (58 cases, and 2 with no value). Over amorphous materials of all sorts, they were 1% high and 2% for 50 bond lengths, and 1% high and 13% for 53 coordination numbers. No formation energy or thermal conductivity was compared. Magnetisations were compared almost only for alloys rich in Fe, Co and Ni. The spins start parallel, so a dilute alloy can keep a moment here and really be no ferromagnet, as Co₄₅Y₅₅ did, with 0.12 T. Moduli for which DFT relaxed the atoms under strain, as here, weren't compared with measurements. In those that were, a learned potential proposed how the atoms shift, which relaxes them less fully, and so gives stiffer values. So this record's method is probably further below measured moduli, on average, than that comparison shows.", "properties": {"density": {"bar": "missed, with an error in a change of 9%, against a bar of 5.5% and 80% for predicting no change", "least_change_taken_as_resolved": "10%"}, "Young's modulus": {"bar": "unchecked", "least_change_taken_as_resolved": "22%"}}}, "atoms_in_the_cell": {"Pd": 37, "Zr": 63}, "density_g_per_cm3": 8.041, "youngs_modulus_gpa": 61.105, "mean_coordination": 12.24, "mean_bond_length_angstrom": 3.066, "formation_energy_ev_per_atom": -0.426, "bulk_modulus_gpa": 120.627, "shear_modulus_gpa": 21.583, "failures": [], "structure_from_the_learned_potential": {"cubic_cell_side_angstrom": 12.613, "positions_angstrom": {"Pd": [[0.548, 7.691, 12.371], [5.772, 11.703, 3.309], [0.606, 11.354, 5.938], [3.474, 0.04, 12.44], [2.782, 9.716, 9.608], [5.162, 10.147, 6.023], [4.379, 2.986, 4.848], [3.955, 2.755, 0.256], [9.382, 9.756, 0.327], [5.891, 3.984, 8.933], [9.259, 4.875, 6.596], [11.471, 11.122, 3.448], [6.832, 6.186, 3.161], [1.872, 4.275, 8.347], [10.185, 9.2, 8.698], [9.407, 9.597, 4.522], [0.413, 0.195, 11.079], [0.874, 5.427, 3.13], [2.428, 1.033, 5.466], [1.35, 11.186, 2.024], [8.535, 5.301, 0.784], [3.029, 11.649, 7.246], [4.7, 7.81, 1.981], [2.281, 3.116, 2.82], [10.127, 1.088, 3.512], [7.881, 1.884, 10.667], [5.43, 6.583, 10.307], [4.478, 5.483, 0.558], [2.668, 6.917, 9.113], [3.502, 8.32, 4.456], [10.533, 1.188, 7.804], [11.296, 7.415, 3.761], [8.133, 6.029, 10.541], [12.11, 2.849, 12.337], [0.252, 6.356, 7.641], [11.891, 2.317, 5.524], [0.783, 9.267, 4.129]], "Zr": [[4.962, 0.406, 5.694], [5.719, 11.68, 8.437], [5.979, 3.637, 2.124], [11.309, 12.511, 0.903], [2.947, 10.932, 4.362], [1.69, 3.674, 5.55], [7.637, 11.892, 5.751], [3.855, 5.47, 3.587], [11.439, 5.087, 5.166], [7.957, 9.283, 6.998], [10.229, 7.388, 11.72], [6.509, 9.228, 3.675], [5.145, 10.676, 11.169], [6.622, 7.119, 0.145], [8.893, 2.151, 0.927], [7.729, 9.037, 10.238], [10.343, 6.462, 8.668], [6.651, 4.004, 11.761], [1.971, 7.848, 2.105], [11.786, 9.246, 1.554], [12.572, 11.104, 8.647], [3.388, 7.807, 11.707], [3.763, 2.308, 7.912], [5.035, 8.576, 8.445], [8.986, 4.296, 3.278], [3.939, 10.407, 1.424], [0.509, 0.61, 3.725], [8.16, 12.081, 11.666], [10.668, 1.205, 10.478], [0.745, 1.13, 7.675], [2.238, 9.067, 6.958], [1.854, 4.689, 0.614], [3.982, 5.582, 7.082], [7.14, 6.43, 8.001], [5.713, 7.312, 5.577], [1.383, 10.416, 11.997], [11.386, 5.745, 1.375], [5.149, 1.449, 10.608], [7.172, 1.613, 3.7], [10.616, 11.867, 5.873], [2.823, 12.382, 9.749], [1.408, 6.783, 5.307], [8.875, 11.803, 8.699], [6.586, 4.257, 5.55], [11.899, 3.013, 2.496], [1.458, 1.336, 0.835], [8.73, 11.588, 2.501], [3.66, 4.589, 10.531], [10.184, 4.299, 11.288], [8.708, 3.579, 8.815], [6.157, 0.653, 0.849], [9.226, 2.317, 5.785], [11.785, 3.704, 8.358], [11.624, 8.785, 6.325], [3.895, 1.02, 2.802], [6.792, 9.98, 0.765], [10.893, 10.556, 11.006], [0.362, 5.552, 10.659], [0.275, 8.361, 9.573], [1.649, 2.556, 10.493], [6.88, 1.667, 7.638], [8.967, 7.829, 2.185], [8.735, 7.009, 5.179]]}}, "structure_relaxed_by_dft": {"cubic_cell_side_angstrom": 12.599, "positions_angstrom": {"Pd": [[0.605, 7.591, 12.403], [5.774, 11.689, 3.305], [0.641, 11.398, 5.938], [3.728, 0.14, 12.426], [2.747, 9.746, 9.567], [5.252, 10.144, 5.987], [4.361, 2.942, 4.887], [3.982, 2.836, 0.183], [9.326, 9.75, 0.314], [5.825, 4.024, 8.889], [9.193, 4.896, 6.531], [11.398, 11.094, 3.361], [6.84, 6.141, 3.038], [1.849, 4.268, 8.37], [10.189, 9.276, 8.752], [9.398, 9.631, 4.509], [0.359, 0.186, 10.965], [0.879, 5.346, 3.115], [2.415, 1.018, 5.448], [1.344, 11.076, 2.062], [8.475, 5.299, 0.774], [3.091, 11.65, 7.278], [4.683, 7.855, 2.133], [2.227, 2.992, 2.833], [10.074, 1.066, 3.573], [7.899, 1.902, 10.744], [5.371, 6.7, 10.244], [4.37, 5.554, 0.599], [2.677, 6.928, 9.027], [3.535, 8.201, 4.73], [10.696, 1.146, 7.853], [11.302, 7.369, 3.747], [8.084, 6.129, 10.557], [12.077, 2.84, 12.357], [0.286, 6.325, 7.574], [11.937, 2.229, 5.521], [0.772, 9.24, 4.153]], "Zr": [[4.935, 0.361, 5.671], [5.767, 11.676, 8.463], [5.887, 3.63, 2.122], [11.305, 12.466, 0.886], [3.019, 10.829, 4.346], [1.679, 3.694, 5.564], [7.667, 11.89, 5.778], [3.838, 5.404, 3.622], [11.415, 5.007, 5.151], [8.034, 9.294, 7.038], [10.268, 7.383, 11.718], [6.547, 9.258, 3.667], [5.097, 10.586, 11.127], [6.517, 7.172, 0.193], [8.914, 2.203, 0.95], [7.628, 9.032, 10.205], [10.282, 6.497, 8.612], [6.651, 4.095, 11.721], [2.03, 7.798, 2.155], [11.801, 9.129, 1.536], [12.585, 11.076, 8.685], [3.341, 7.839, 11.701], [3.711, 2.369, 7.901], [4.998, 8.627, 8.279], [8.906, 4.288, 3.326], [3.83, 10.435, 1.338], [0.507, 0.508, 3.683], [8.175, 12.093, 11.662], [10.625, 1.262, 10.523], [0.828, 1.096, 7.702], [2.096, 9.136, 6.988], [1.808, 4.586, 0.618], [4.002, 5.603, 6.995], [7.141, 6.458, 7.994], [5.881, 7.195, 5.394], [1.263, 10.37, 11.966], [11.279, 5.64, 1.43], [5.225, 1.577, 10.559], [7.183, 1.635, 3.729], [10.647, 11.806, 5.931], [2.875, 12.416, 9.826], [1.397, 6.728, 5.244], [8.806, 11.926, 8.676], [6.566, 4.188, 5.575], [11.849, 2.913, 2.447], [1.527, 1.143, 0.777], [8.679, 11.632, 2.446], [3.64, 4.665, 10.544], [10.14, 4.342, 11.189], [8.702, 3.55, 8.796], [6.249, 0.692, 0.897], [9.27, 2.282, 5.862], [11.745, 3.755, 8.292], [11.595, 8.737, 6.355], [3.899, 0.974, 2.796], [6.733, 10.011, 0.749], [10.814, 10.535, 10.984], [0.321, 5.556, 10.641], [0.281, 8.288, 9.556], [1.624, 2.58, 10.536], [6.804, 1.712, 7.598], [8.948, 7.822, 2.116], [8.913, 7.075, 5.118]]}}, "run_times": ["tight r²SCAN relaxation in our DFT code, 6 runs (100 atoms): 35 to 92 s each on 16 vCPUs (AMD EPYC).", "r²SCAN relaxations in our DFT code at a strain of each sign, 25 runs (100 atoms): 87 to 355 s each on 16 vCPUs (AMD EPYC, Intel Xeon)."]}